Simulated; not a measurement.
{"formula": "KNbO3", "space_group": "P4mm", "property": "band gap", "method": {"name": "HSE06, without phonons or spin–orbit coupling, but for the values that name the coupling", "program": "dft", "known_error": "In our tests on 25 oxides of early transition metals to which it gave 2 to 4 eV, HSE06 missed the measured gap, mostly an edge of absorption, by 0.4 eV on average, and was usually too wide."}, "values": {"band_gap_eV": 2.9, "gap_type": "indirect", "valence_top_at": "A", "conduction_bottom_at": "Γ", "least_direct_gap_eV": 3.83, "least_direct_gap_at": "Γ", "band_gap_with_spin_orbit_eV": 2.9}, "structure": {"cell": {"a": 3.975, "c": 4.107}, "sites": [["K", "1a", 0, 0, 0], ["Nb", "1b", 0.5, 0.5, 0.4829], ["O", "1b", 0.5, 0.5, 0.0337], ["O", "2c", 0.5, 0, 0.5269]], "relaxed_in": "r²SCAN", "starting_structure": "a calculated one from the Materials Project"}, "ground_state": {"method": "r²SCAN", "program": "dft", "energy_above_hull_meV_per_atom": 0, "band_gap_eV": 2.0, "magnetic_order": "none"}, "notes_on_the_results": {"notes": ["Spin–orbit coupling doesn't change the gap in r²SCAN on this structure, and so is taken not to change HSE06's."]}, "run_times": {"this_property": ["HSE06 single point with band energies (5 atoms, 128 k-points, bands at 1 k-point): 7 s on 16 vCPUs (AMD EPYC).", "r²SCAN+SOC single point with band energies (5 atoms, 128 k-points, with a search for the band edges over many further k-points): 17 s on 4 vCPUs (AMD EPYC).", "Together these used 3.0 vCPU-minutes.", "Of these, the runs added for a study of the band edges with spin–orbit coupling (methods run: r²SCAN+SOC) used 68 vCPU-seconds.", "A calculation may also rest on runs that weren't added for it."]}}